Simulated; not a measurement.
{"formula": "In2Ta2NbSe6", "space_group": "R32", "property": "plasma frequency and Fermi velocity", "method": {"name": "r²SCAN", "program": "The DFT code and BoltzTraP2 26.3.1", "known_error": "In our tests on 28 metals, its plasma frequencies missed the measured ones by 13% in the median and were mostly too high, most of all in the magnets Fe and FeSn, at 1.7 and 2.6 times the measured."}, "notes": ["BoltzTraP2 interpolated the bands from 264 irreducible k-points. The sums over the Fermi surface are at 300 K, without spin–orbit coupling. The plasma frequency is Drude's, unscreened. All electrons are taken to have one mean free path λ, which isn't calculated. Correlations that make electrons heavier are left out."], "caution": "The crystal's structure or ground state is in some doubt; see the notes after the results.", "values": {"plasma_frequency_eV": 1.97, "rms_fermi_velocity_1e5_m_per_s": 3.49, "resistivity_times_mean_free_path_1e-16_ohm_m2": 45.5, "lowest_plasma_frequency_eV": 0.55, "highest_plasma_frequency_eV": 2.38, "resistivity_times_mean_free_path_along_best_axis_1e-16_ohm_m2": 31.3, "resistivity_times_mean_free_path_along_worst_axis_1e-16_ohm_m2": 495}, "structure": {"cell": {"a": 6.052, "c": 25.683}, "sites": [["In", "6c", 0, 0, 0.1483], ["Ta", "6c", 0, 0, 0.3331], ["Nb", "3a", 0, 0, 0], ["Se", "18f", 0.0009, 0.3389, 0.0642]], "relaxed_in": "r²SCAN", "starting_structure": "a calculated one, made by putting other elements into a structure from the Materials Project or the Crystallography Open Database and relaxing it with the learned potential PET-OMat"}, "ground_state": {"method": "r²SCAN", "program": "dft", "energy_above_hull_meV_per_atom": 7, "magnetic_order": "none"}, "notes_on_the_results": {"notes": ["The plasma frequency is 2.38 eV in the ab plane and 0.55 along c, with a root mean square of 1.97. On their own k-mesh, these sums have 0.30 states per eV and atom at the Fermi level.", "The resistivity times λ is 31.3 × 10⁻¹⁶ Ω m² in the ab plane and 495 along c, with a harmonic mean of 45.5.", "The remaining notes are on the crystal's structure and ground state.", "The crystal's relaxation moved far from the starting structure."]}, "run_times": {"this_property": ["r²SCAN single point with band energies (11 atoms, 196 k-points, bands at 40 k-points): 30 s on 4 vCPUs (AMD EPYC).", "r²SCAN single point with band energies, 4 runs (11 atoms, 196 k-points): from 16 s (bands at 98 k-points) to 31 s (bands at 320 k-points) on 16 vCPUs (AMD EPYC), summing to 1.7 min.", "BoltzTraP2, band interpolation and Boltzmann transport, 3 runs (11 atoms, 3 bands): from 2 s (98 irreducible k-points) to 4 s (40 irreducible k-points) on 4 vCPUs (Intel Xeon), summing to 9 s.", "Together these used 30 vCPU-minutes."]}}